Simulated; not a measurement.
{"formula": "NiCrO4", "space_group": "C2/m", "property": "electric field gradients and quadrupole couplings", "method": {"name": "r²SCAN+U (U = 2.4 eV on Ni and 1 eV on Cr)", "program": "our DFT code", "known_error": "In our tests on 74 crystals, none a known magnet or with a U, 83 quadrupole couplings lay typically 10% from the measured ones, but small ones can be far off, and in four salts with nearly degenerate d orbitals Fe's Mössbauer splittings were mostly 1.6 to 3 times too large."}, "notes": ["The gradients are for atoms at rest. Vzz is the tensor's principal value of largest size. A coupling is the size of eQVzz/h, for the isotope's tabulated quadrupole moment Q (Stone, IAEA, INDC(NDS)-0833, 2021). A site's number counts its element's sites in the structure's order.", "The gradients are those of the magnetic state, whose order, uneven filling of the orbitals or slight distortion can give a site a gradient or an asymmetry that the structure's symmetry forbids. Where it makes a site's atoms differ, the largest is given. An NQR line leaves out the hyperfine field of that order, which would split it.", "The remaining notes are on the crystal's structure and ground state.", "In our tests on oxides of divalent Mn or Ni, the gap in r²SCAN with a U was mostly too narrow, by up to 1.8 eV.", "r²SCAN+U can choose the wrong magnetic order, or give one to a crystal that really has none."], "caution": "Some of these results are doubtful; see the notes after them.", "structure": {"cell": {"a": 9.794, "b": 8.976, "c": 6.688, "beta": 104.53}, "sites": [["Ni", "4g", 0, 0.1782, 0], ["Ni", "4i", 0.2031, 0, 0.361], ["Cr", "4h", 0, 0.2553, 0.5], ["Cr", "4i", 0.2767, 0, 0.9094], ["O", "4i", 0.1418, 0, 0.037], ["O", "4i", 0.2151, 0, 0.6617], ["O", "8j", 0.0441, 0.1542, 0.3137], ["O", "8j", 0.1348, 0.349, 0.0212], ["O", "8j", 0.1363, 0.3536, 0.6071]], "relaxed_in": "r²SCAN+U (U = 2.4 eV on Ni and 1 eV on Cr)", "starting_structure": "a guess, made by putting other elements into another crystal's structure, and relaxing or resizing it with learned potentials"}, "values": {"sites": {"Ni1": {"Vzz_1e21_V_per_m2": -0.73, "asymmetry": 0.96, "isotope": "61Ni", "quadrupole_coupling_size_MHz": 2.88, "highest_NQR_line_MHz": 1.65}, "Ni2": {"Vzz_1e21_V_per_m2": 0.42, "asymmetry": 0.49, "isotope": "61Ni", "quadrupole_coupling_size_MHz": 1.63, "highest_NQR_line_MHz": 0.848}, "Cr1": {"Vzz_1e21_V_per_m2": -2.97, "asymmetry": 0.92, "isotope": "53Cr", "quadrupole_coupling_size_MHz": 10.8, "highest_NQR_line_MHz": 6.09}, "Cr2": {"Vzz_1e21_V_per_m2": 3.4, "asymmetry": 0.66, "isotope": "53Cr", "quadrupole_coupling_size_MHz": 12.3, "highest_NQR_line_MHz": 6.6}, "O1": {"Vzz_1e21_V_per_m2": 4.07, "asymmetry": 0.08, "Vzz_axis": "towards a neighbouring Cr", "isotope": "17O", "quadrupole_coupling_size_MHz": 2.52, "highest_NQR_line_MHz": 0.756}, "O2": {"Vzz_1e21_V_per_m2": -5.08, "asymmetry": 0.77, "Vzz_axis": "along b", "isotope": "17O", "quadrupole_coupling_size_MHz": 3.14, "highest_NQR_line_MHz": 0.864}, "O3": {"Vzz_1e21_V_per_m2": -5.01, "asymmetry": 0.99, "isotope": "17O", "quadrupole_coupling_size_MHz": 3.1, "highest_NQR_line_MHz": 0.822}, "O4": {"Vzz_1e21_V_per_m2": -4.78, "asymmetry": 0.86, "Vzz_axis": "at 85° to its shortest bond (to Cr)", "isotope": "17O", "quadrupole_coupling_size_MHz": 2.96, "highest_NQR_line_MHz": 0.801}, "O5": {"Vzz_1e21_V_per_m2": 4.32, "asymmetry": 0.78, "Vzz_axis": "towards a neighbouring Cr", "isotope": "17O", "quadrupole_coupling_size_MHz": 2.67, "highest_NQR_line_MHz": 0.733}}}, "ground_state": {"method": "r²SCAN+U", "program": "our DFT code", "energy_above_hull_meV_per_atom": 20, "magnetic_order": "ferromagnetic"}, "notes_on_the_results": {"notes": ["By Löwdin's projections, O2's p orbital along the axis of Vzz holds 1.67 electrons, and the two across it 1.55 each on average; O3's p orbital along the axis of Vzz holds 1.70 electrons, and the two across it 1.60 each on average; O4's p orbital along the axis of Vzz holds 1.65 electrons, and the two across it 1.54 each on average. These counts move charge from anions to cations, so they compare only between sites with like neighbours, and to about 0.03 electron. In our tests an imbalance of under 0.2 electron followed the gradient poorly.", "The gradient at Ni1 and Ni2 is less sure than the known error says. In our repeats of gradients over 0.3 × 10²¹ V/m² that passed our other checks, our DFT code's and VASP's sizes differed by over a quarter at 17 of 48 sites of Ni and 12 of 44 of Ir, against 4% of all others.", "Where the asymmetry is near 1, Vzz's sign and axis say little.", "The remaining notes are on the crystal's structure and ground state.", "The crystal lies 20 meV per atom above another structure of this formula, a measured one (COD 1008082) in space group Cmcm."]}, "run_times": {"this_property": ["Our DFT code, r²SCAN+U single point with electric field gradients (24 atoms, 144 k-points, spin-polarised): 33 s on 16 vCPUs (AMD EPYC).", "Our DFT code, r²SCAN+U single point (24 atoms, 144 k-points, spin-polarised): 36 s on 16 vCPUs (AMD EPYC).", "Together these used 18 vCPU-minutes."]}}